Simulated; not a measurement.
{"material": "amorphous SrO on Ge", "family": "amorphous insulators on silicon, germanium and other cubic channels", "design": {"channel": "Ge", "host": "Sr", "guest": null, "share": 0.2, "nitrogen": 0}, "what": "band alignment of amorphous SrO and Ge(001), as the mean of 9 stacks", "method": "A stack is periodic, with two abrupt interfaces on Ge(001), and has no native oxide, interlayer or hydrogen. No fixed charge is added. The insulator has just enough extra anions to take the electrons of the faces' cut bonds. The insulator was melted and quenched between the faces by the learned potential PET-MAD, with every mass set to 25 u, under restraints that keep the channel whole, its back bonds free of anions, the anions apart and the film unpolarised. Then r²SCAN relaxed it for up to about eight steps at one k-point, with the channel's inner planes held, and lined up the two sides by the potentials at their atoms. The insulator's edges are medians over 5 cells of the glass alone, which PET-MAD quenched and r²SCAN relaxed. They are from PBE0 with 1/ε∞ of exact exchange, in one snapshot of PET-MAD's zero-point and 300 K vibrations. The channel's edges are HSE06's at r²SCAN's lattice, with the valence edge raised as spin–orbit coupling raises r²SCAN's. The code is our DFT code, but for the channel's lattice and spin–orbit shift and the glass's ε∞, which are VASP's. VASP is version 6.6.1, in our patched build r9 for the channel, and our patched build r10 for the permittivity. Stacks and cells of the glass are tested by their structures, with limits of our own, and those that fail are left out of the means. A stack fails if no chain of bonds leads through its insulator, if it holds a molecule of N₂, or if it partly crystallised. A cell of the glass fails for either of the last two reasons, and also counts as partly crystallised if neighbouring cations' bond-order vectors q₆ overlap by over 0.5 on average. One with a bond between two anions is also run in r²SCAN on 2×2×2 k-points, and fails unless it has a gap of at least 0.5 eV there. Any that fail several tests are counted under only one. The method's own check against measurements was made without these tests. PET-MAD gives forces in two ways, as the gradient of its energy and by a quicker direct prediction, which needn't agree with it. The glass alone was quenched with the gradient. The stacks, and the glasses in the method's own check against measurements, were quenched with the direct forces. On average, the middles of the stacks' films are 93% as dense as the glass. The optical permittivity is from r²SCAN in VASP.", "check_against_measurements": {"summary": "This method failed its check, against internal photoemission from one group on 12 channels and photoemission from seven groups on silicon. Between channels, a change in the insulator's conduction edge over the channel's valence edge was 0.68 eV off (root mean square), where 0.5 was allowed and predicting no change gives 0.70. A change of insulator was 0.69 eV off for electrons, against 0.64, and 0.87 for holes, against 0.92. Without silica, both were about twice as far off as predicting no change. Against internal photoemission, the conduction edges of insulators other than silica lay 0.5 eV too low on silicon, on average, and 0.5 eV too high on germanium. Barriers for holes were 0.7 eV too high on average, and Al₂O₃'s and HfO₂'s on silicon 0.9 to 2.3 eV too high. Nine of the alloy channels weren't compared, SiGe among them. The channel's gap, which the barrier for electrons subtracts, is unchecked, as are the density, the permittivity and the bonds.", "properties": {}}, "caveats": ["The potential feels no long-range field, and it sets where the ions near the interface end up, and so the interface's dipole. Melting eight pairs again in r²SCAN moved their mean barriers by up to 0.7 eV, and the standard errors leave that out.", "A stack has a gap if r²SCAN gives it over 0.3 eV at its one k-point. The others are averaged in, and the mean is unsound if they are the majority.", "By our own rule, a cell is partly crystallised if its cations' strongest Bragg peak is over half a perfect crystal's. Glassy ones have 0.15 to 0.4 of it, and some lie between.", "The hybrid's gaps of these glasses can miss those of real films by about 2 eV either way. Silica's is 9.9 eV against a measured 8.9 (Afanas'ev and Stesmans, 2000)."], "percent_of_stacks_with_a_gap": 100.0, "channel_gap_ev": 0.618, "values": {"electron_barrier_ev": 1.649, "hole_barrier_ev": 1.913, "insulator_gap_ev": 4.179, "density_g_cm3": 4.264, "optical_permittivity": 3.365}, "standard_errors_of_sampling": {"electron_barrier_ev": 0.136, "hole_barrier_ev": 0.096, "insulator_gap_ev": 0.145, "density_g_cm3": 0.027, "optical_permittivity": 0.013}, "standard_deviation_between_stacks_ev": 0.242, "with_the_glass_edges_from": {"r2scan": {"electron_barrier_ev": 1.05, "hole_barrier_ev": 0.643}, "hse06": {"electron_barrier_ev": 1.258, "hole_barrier_ev": 1.351}, "dielectric_dependent_pbe0_at_rest": {"electron_barrier_ev": 1.692, "hole_barrier_ev": 2.027}}, "tests_of_the_structures": {"stacks": {"calculated": 10, "passed": 9, "partly_crystallised": 1}, "cells_of_the_glass": {"calculated": 6, "passed": 5, "partly_crystallised": 1}}, "definitions": "The barrier for holes is the channel's valence edge less the insulator's, and that for electrons is the insulator's conduction edge less the channel's. By our own rule, the glass's valence edge passes over one filled level for every 20 anions, which in oxides usually puts it 0.2 to 0.7 eV under the highest, and with nitrogen can put it further. Its conduction edge passes over up to as many empty levels that are spread over fewer than ten atoms.", "run_times": ["r²SCAN and HSE06 on the channel's crystal in our DFT code (8 atoms): 44 s on 16 vCPUs (Intel Xeon).", "melt and quench of the insulator on the channel with PET-MAD, 10 runs (226 atoms): 949 to 1,374 s each on 16 vCPUs (AMD EPYC).", "r²SCAN relaxation of the stack in our DFT code, 10 runs (226 atoms): 294 to 856 s each on 16 vCPUs (AMD EPYC, Intel Xeon).", "melt, quench and vibrations of the glass with PET-MAD, on its energy's gradient, 6 runs (100 atoms): 2,763 to 3,463 s each on 4 vCPUs (AMD EPYC).", "r²SCAN relaxation of the glass in our DFT code, 6 runs (100 atoms): 162 to 831 s each on 16 vCPUs (AMD EPYC, Intel Xeon).", "levels of the glass in our DFT code, once with HSE06 and twice with dielectric-dependent PBE0, 6 runs (100 atoms): 266 to 469 s each on 16 vCPUs (AMD EPYC, Intel Xeon)."]}